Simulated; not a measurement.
{"formula": "GaAl7N8", "space_group": "Cm", "property": "point defect", "of": {"defect": "N on Ga's site"}, "method": {"name": "DD-RSH-CAM supercell at one k-point, with the atoms relaxed from where r²SCAN left them after a search in PBEsol, and corrected for its size, with r²SCAN's changes of energy in a larger supercell of 128 atoms", "program": "VASP 6.6.1, with our DFT code for the band gap and the permittivities, and pydefect 0.10.1 for the correction", "known_error": "This sort of defect wasn't checked systematically, but donors' levels deeper than 0.1 eV were 0.4 eV from measured ones on average, and anion vacancies' 0.2 eV; those tests had no larger supercell and no relaxation in the hybrid."}, "notes": ["Charges from +2 to −4 were calculated, in a supercell of 64 atoms whose images lie 9.6 Å apart. There, at one mean-value k-point, away from Γ, VASP relaxed 35 defect structures with PBEsol, and then, with r²SCAN, the best at each charge that the defect held. A relaxation stops, often at its first step in the second functional, once it is predicted to gain under 4 meV more in the first or 8 meV in the second, and that gain is counted. One that runs out of steps may have up to 50 meV left. The size correction (after Kumagai and Oba) uses a static permittivity of 7.9 to 9.2 by axis.", "Only the nearest neighbours are listed, so longer bonds may be left out.", "The remaining notes are on the crystal's structure and ground state.", "The gap in r²SCAN is typically 20 to 30% too narrow, by our tests."], "caution": "Some of these results are doubtful; see the notes after them.", "values": {"host_band_gap_eV": 6.05, "stable_charges": null, "transition_levels": [{"charges": "+2/+1", "above_valence_band_eV": 1.75, "below_conduction_band_eV": 4.3}, {"charges": "+1/0", "above_valence_band_eV": 2.92, "below_conduction_band_eV": 3.13}, {"charges": "0/-1", "above_valence_band_eV": 3.3, "below_conduction_band_eV": 2.75}, {"charges": "-1/-3", "above_valence_band_eV": null, "below_conduction_band_eV": null}], "capture_of_a_carrier": {"charge_before": 1, "captures": "electron", "zero_phonon_line_eV": 3.13, "relaxation_energy_eV": 0.91, "mean_phonon_energy_meV": 66, "huang_rhys_factor": 13.8, "classical_barrier_to_nonradiative_capture_eV": 1.37, "emission_peak_if_radiative_eV": 2.23, "emission_width_at_300_K_eV": 0.62}}, "structure": {"cell": {"a": 10.018, "b": 6.231, "c": 7.364, "beta": 132.88}, "sites": [["Ga", "2a", 0, 0, 0], ["Al", "2a", 0.0854, 0, 0.6667], ["Al", "2a", 0.5012, 0, 0.0005], ["Al", "2a", 0.5827, 0, 0.666], ["Al", "4b", 0.2511, 0.2502, 0.5007], ["Al", "4b", 0.3348, 0.2494, 0.1681], ["N", "2a", 0.3109, 0, 0.0007], ["N", "2a", 0.3929, 0, 0.6667], ["N", "2a", 0.8053, 0, 1], ["N", "2a", 0.8928, 0, 0.6602], ["N", "4b", 0.0613, 0.2506, 0.5007], ["N", "4b", 0.1471, 0.2547, 0.1709]], "relaxed_in": "r²SCAN", "starting_structure": "an ordered model of a disordered alloy, made by putting other elements into a structure from the Materials Project or the Crystallography Open Database and relaxing it with the learned potential PET-OMat"}, "ground_state": {"method": "r²SCAN", "program": "our DFT code", "energy_above_hull_meV_per_atom": 3, "magnetic_order": "none"}, "notes_on_the_results": {"notes": ["VASP then relaxed the perfect cell and seven of the defect's structures in DD-RSH-CAM, on the same lattice. The perfect cell's atoms moved by up to 0.01 Å, which gained 0.01 eV, and the defect's structures were given the same moves beforehand. The valence-band top is the perfect cell's highest level, moved by r²SCAN's step from its k-point to the true top, and the gap of 6.1 eV is DD-RSH-CAM's by our DFT code. DD-RSH-CAM's share of exact exchange falls from 100% at short range to 23% at long range, which is the inverse of the crystal's electronic permittivity, and is half way between at 0.3 Å.", "The study in r²SCAN has these doubts. The closed shell at a charge of −2 came out unstable beside a stable open one, from whose structure it wasn't started. So a lower form or spin of it may have been missed, and its energy and levels aren't settled. The hybrid started only from its structures, so a level beside a charge of −2 isn't settled here either.", "With r²SCAN, VASP also relaxed the states that are stable or nearly so in a larger supercell, of 128 atoms whose images lie 11.8 Å apart, and corrected them likewise. That changed their energies by +0.09 eV at +2, +0.06 eV at +1, +0.07 eV at 0, +0.16 eV at −1, +0.13 eV at −2, +0.09 eV at −3 and +0.19 eV at −4. DD-RSH-CAM wasn't run in that cell, and its energies at those charges are given the same changes.", "As the Fermi level rises through the gap, the defect's charge seems to go from +2 to +1, then 0, then −1, then −3. (+2/+1) lies 1.75 eV above the valence-band top and 4.30 eV below the conduction-band bottom. (+1/0) lies 2.92 eV above the valence-band top and 3.13 eV below the conduction-band bottom. (0/−1) lies 3.30 eV above the valence-band top and 2.75 eV below the conduction-band bottom. (−1/−3) isn't settled, and came out 4.31 eV above the valence-band top and 1.75 eV below the conduction-band bottom. It takes more than one electron at once (negative U), and there the charge −2 lies 0.28 eV higher.", "Counting from the valence-band top, the study from r²SCAN's energies, in HSE06's gap of 5.2 eV, has (+2/+1) at 1.21 eV; (+1/0) at 2.30 eV; (0/−1) at 2.86 eV; (−1/−3) at 3.77 eV. That puts (+2/+1) 4.02 eV, (+1/0) 2.92 eV, (0/−1) 2.37 eV and (−1/−3) 1.46 eV below HSE06's conduction-band bottom. Not all of that study's levels are settled.", "At a charge of +2, it has 4 N at 1.55 Å, where Ga had 4 N at 1.93 Å. At a charge of +1, with one unpaired electron and 70% of the atoms' spin on one N, it has 3 N at 1.45 Å, where Ga had 4 N at 1.93 Å, and lies 0.5 Å off the site. At a charge of 0, it has 3 N at 1.51 to 1.54 Å, where Ga had 4 N at 1.93 Å, and lies 0.9 Å off the site. At a charge of −1, with one unpaired electron and 76% of the atoms' spin on one N, it has 2 N at 1.45 Å, where Ga had 4 N at 1.93 Å, and lies 1.0 Å off the site. At a charge of −3, with one unpaired electron and 64% of the atoms' spin on one N, it has 1 N at 1.39 Å, where Ga had 4 N at 1.93 Å, and lies 1.4 Å off the site.", "The defect's own relaxation in DD-RSH-CAM gained 0.02 eV at +2, 0.09 eV at +1, 0.02 eV at 0, 0.05 eV at −1, 0.01 eV at −2, 0.03 eV at −3 and 0.02 eV at −4.", "At a charge of +1 the defect can capture an electron from the conduction-band bottom, which frees 3.13 eV. The atoms then move, by 2.0 amu^½ Å in mass-weighted distance, and give 0.91 eV to phonons, so the emission peaks at 2.23 eV. Of that relaxation, 0.25 eV is the correction for the cell's size, mostly for the ions' polarisation beyond it. The motion and its forces are only those within the cell. By the forces that set off that motion, the phonons' mean energy is 66 meV, and so the Huang–Rhys factor is 14. That makes the band 0.57 eV wide at half its height in the cold, and 0.62 eV at 300 K. The two states' parabolas cross 1.4 eV up, which is the classical barrier to capture without light. Any error in DD-RSH-CAM's gap passes into these energies. Stiff modes rule the phonons' mean energy, so the Huang–Rhys factor is a lower bound. This hybrid's light wasn't checked against measurement."]}, "run_times": {"this_property": ["Our DFT code, r²SCAN DFPT permittivity and Born charges with their ground state (16 atoms, 63 k-points, 63-point k-mesh for the density and further k-points of its own for the field's response): 26 s on 4 vCPUs (Intel Xeon 6975P-C).", "Our DFT code, RPA@r²SCAN dielectric matrix at one q-point with its ground state (16 atoms, 4 k-points, 703 empty bands, 150 eV screening cutoff): 12 s on 16 vCPUs (AMD EPYC).", "Our DFT code, DD-RSH-CAM single point (16 atoms, 32 k-points): 19 s on 16 vCPUs (AMD EPYC 9R45).", "Our DFT code, r²SCAN single point (16 atoms, 63 k-points): 11 s on 4 vCPUs (Intel Xeon Platinum 8259CL).", "Our DFT code, HSE06 single point (16 atoms, 32 k-points): 27 s on 16 vCPUs (Intel Xeon).", "Our DFT code, r²SCAN single point with band energies (16 atoms, 108 k-points, bands at 4 k-points): 22 s on 4 vCPUs (Intel Xeon Platinum 8259CL).", "Our DFT code, r²SCAN DFPT Γ-point phonons, permittivity and Born charges with their ground state (16 atoms, 63 k-points, 63-point k-mesh for the density and further k-points of its own for the field's response): 81 s on 4 vCPUs (Intel Xeon 6975P-C).", "pydefect, finite-size charge corrections, 47 runs: 1 to 4 s each on 4 vCPUs, summing to 1.7 min.", "Its runs, timed or not, include those on the perfect crystal, and the semilocal search for the defect's structures."]}}